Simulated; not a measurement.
{"formula": "MgMoB4", "space_group": "Immm", "property": "plasma frequency and Fermi velocity", "method": {"name": "r²SCAN", "program": "The DFT code and BoltzTraP2 26.3.1", "known_error": "In our tests on 28 metals, its plasma frequencies missed the measured ones by 13% in the median and were mostly too high, most of all in the magnets Fe and FeSn, at 1.7 and 2.6 times the measured."}, "notes": ["BoltzTraP2 interpolated the bands from 13200 irreducible k-points. The sums over the Fermi surface are at 300 K, without spin–orbit coupling. The plasma frequency is Drude's, unscreened. All electrons are taken to have one mean free path λ, which isn't calculated. Correlations that make electrons heavier are left out."], "values": {"plasma_frequency_eV": 3.89, "rms_fermi_velocity_1e5_m_per_s": 4.88, "resistivity_times_mean_free_path_1e-16_ohm_m2": 17.8, "lowest_plasma_frequency_eV": 2.67, "highest_plasma_frequency_eV": 4.39, "resistivity_times_mean_free_path_along_best_axis_1e-16_ohm_m2": 14.4, "resistivity_times_mean_free_path_along_worst_axis_1e-16_ohm_m2": 33.3}, "structure": {"cell": {"a": 3.025, "b": 5.269, "c": 6.644}, "sites": [["Mg", "2a", 0, 0, 0], ["Mo", "2c", 0.5, 0.5, 0], ["B", "8l", 0, 0.3381, 0.2519]], "relaxed_in": "r²SCAN", "starting_structure": "a calculated one from the Open Quantum Materials Database"}, "ground_state": {"method": "r²SCAN", "program": "dft", "energy_above_hull_meV_per_atom": 0, "magnetic_order": "none"}, "notes_on_the_results": {"notes": ["The plasma frequency is 4.39 eV along b, 4.35 along c and 2.67 along a, with a root mean square of 3.89. On their own k-mesh, these sums have 0.21 states per eV and atom at the Fermi level.", "The resistivity times λ is 14.4 × 10⁻¹⁶ Ω m² along c, 14.5 along b and 33.3 along a, with a harmonic mean of 17.8."]}, "run_times": {"this_property": ["r²SCAN single point with band energies, 5 runs (6 atoms, 864 k-points): from 9 s to 11 s (both of those: bands at 320 k-points) on 4 vCPUs (AMD EPYC), summing to 51 s.", "r²SCAN single point with band energies, 8 runs (6 atoms, 864 k-points): from 7 s (bands at 645 k-points) to 14 s (bands at 3,300 k-points) on 16 vCPUs (AMD EPYC), summing to 89 s.", "BoltzTraP2, band interpolation and Boltzmann transport, 3 runs (6 atoms): from 7 s (3 bands, 244 irreducible k-points) to 19 s (4 bands, 1,718 irreducible k-points) on 4 vCPUs (Intel Xeon), summing to 34 s.", "BoltzTraP2, band interpolation and Boltzmann transport, 2 runs (6 atoms, 4 bands): 76 s (4,508 irreducible k-points) and 12 min (13,200 irreducible k-points) on 32 vCPUs.", "Together these used 7.4 vCPU-hours."]}}